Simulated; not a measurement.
{"formula": "Cs6Au2OBr2", "space_group": "C2/m", "property": "Bader charges", "method": {"name": "r²SCAN+rVV10, with Bader's analysis of the density", "program": "our DFT code", "known_error": "In our tests on over 100 crystals, our DFT code's and VASP's mean charges of an element differed by 0.01 e in the median, and by about 0.3 e at most, in perchlorates, where our DFT code's match a calculation with all the electrons."}, "notes": ["A Bader charge is not an oxidation state: in a salt it's usually smaller, and in an alloy it also counts how the atoms share the space.", "Our own script averages the atoms' charges, and gives any maximum of the density on a bond between two like atoms of a non-metal or metalloid to those atoms.", "The values leave out spin–orbit coupling.", "The remaining notes are on the crystal's structure and ground state.", "In our tests on compounds of Rh, Ir, Pd, Pt or Au with oxygen or a halogen, the gap in r²SCAN+rVV10 was typically 30 to 50% narrower than HSE06's, which may itself be too wide."], "values": {"mean_charges_e": {"Cs": 0.78, "Au": -0.8, "O": -1.45, "Br": -0.82}, "mean_basin_volumes_Å3": {"Cs": 39.3, "Au": 50.8, "O": 20.3, "Br": 46.1}}, "structure": {"cell": {"a": 8.845, "b": 14.096, "c": 8.408, "beta": 109.71}, "sites": [["Cs", "4i", 0.1827, 0, 0.2829], ["Cs", "8j", 0.2119, 0.1453, 0.7173], ["Au", "4g", 0, 0.1902, 0], ["O", "2c", 0, 0, 0.5], ["Br", "4h", 0, 0.343, 0.5]], "relaxed_in": "r²SCAN+rVV10", "starting_structure": "a calculated one from the Alexandria database"}, "ground_state": {"method": "r²SCAN+rVV10", "program": "our DFT code", "energy_above_hull_meV_per_atom": 97, "magnetic_order": "none"}, "notes_on_the_results": {"notes": ["The basins leave out 9% of the cell, where the density is under 0.001 electrons per bohr³."]}, "run_times": {"this_property": ["Our DFT code, r²SCAN+rVV10 single point with Bader charges (11 atoms, 84 k-points): 16 s on 16 vCPUs (Intel Xeon)."]}}